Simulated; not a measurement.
{"formula": "Li(NH3)BH4", "space_group": "Pnma", "property": "point defect", "of": {"defect": "Si on N's site"}, "method": {"name": "r²SCAN+rVV10 supercell at one k-point, searched from several starting structures in PBEsol, corrected for its size, and set against HSE06's band edges", "program": "VASP 6.6.1, with our DFT code for the band edges and the permittivity, and pydefect 0.10.1 for the correction", "known_error": "Twenty-four acceptors' levels were 0.26 eV from measured ones on average, and mostly too deep; formation energies were 0.5 eV off for Schottky and Frenkel pairs, nearly all in halides, and a like calculation of neutral oxygen vacancies was 0.8 eV off."}, "notes": ["Charges from +1 to −1 were calculated, in a supercell of 160 atoms whose images lie 10.5 Å apart. There, at one mean-value k-point, away from Γ, VASP relaxed eleven defect structures with PBEsol, and then, with r²SCAN+rVV10, the best at each charge that the defect held. A relaxation stops, often at its first step in the second functional, once it is predicted to gain under 4 meV more in the first or 8 meV in the second, and that gain is counted. One that runs out of steps may have up to 50 meV left. The size correction (after Kumagai and Oba) uses a static permittivity of 3.2 to 8.5 by axis.", "Only the nearest neighbours are listed, so longer bonds may be left out.", "The remaining notes are on the crystal's structure and ground state.", "The gap in r²SCAN+rVV10 is typically 20 to 30% too narrow, by our tests."], "caution": "Some of these results are doubtful; see the notes after them.", "structure": {"cell": {"a": 5.673, "b": 4.392, "c": 14.001}, "sites": [["Li", "4c", 0.1235, 0.25, 0.0737], ["B", "4c", 0.0785, 0.25, 0.8998], ["N", "4c", 0.4235, 0.25, 0.15], ["H", "4c", 0.2629, 0.25, 0.9454], ["H", "4c", 0.3876, 0.25, 0.2212], ["H", "4c", 0.408, 0.25, 0.5459], ["H", "8d", 0.0291, 0.0666, 0.3616], ["H", "8d", 0.0714, 0.0261, 0.8487]], "relaxed_in": "r²SCAN+rVV10", "starting_structure": "a calculated one from the Materials Project"}, "values": {"stable_charges": null, "transition_levels": null, "formation_energy_with_fermi_level_at_valence_band_top_eV": null, "formation_energy_with_fermi_level_in_mid_gap_eV": null}, "ground_state": {"method": "r²SCAN+rVV10", "program": "our DFT code", "energy_above_hull_meV_per_atom": 0, "magnetic_order": "none"}, "notes_on_the_results": {"notes": ["The band edges are HSE06's, by our DFT code, 7.4 eV apart. Aligned by the mean electrostatic potential, HSE06's valence-band top lies 0.70 eV below r²SCAN+rVV10's, and its conduction-band bottom 0.40 eV above r²SCAN+rVV10's, whose gap is 6.28 eV with the supercell's settings. Unless it is said below, a deep level stays put while those edges move, so its depth changes by that edge's shift.", "The defect's levels aren't settled, since at a charge of −1 a run didn't finish or didn't settle.", "The study goes on without counting those runs of the defect, so none of the numbers below is settled. As the Fermi level rises through the gap, the defect's charge goes from +1 to −1. (+1/−1) lies 4.48 eV above the valence-band top and 2.90 eV below the conduction-band bottom. It takes more than one electron at once, but there the charge 0 lies 0.09 eV higher, so near that a negative U isn't shown.", "At a charge of −1, it has 3 H at 1.51 Å, where N had 3 H at 1.02 Å, and lies 0.3 Å off the site, and 3 H atoms have moved 1.2 to 1.4 Å off their sites. At a charge of +1, it has 3 H at 1.48 Å, where N had 3 H at 1.02 Å, and lies 0.9 Å off the site, and one H atom has moved 2.2 Å towards the defect's site.", "Formation energy, not settled: 2.58 eV with the Fermi level in mid-gap (−1.11 eV at the valence-band top and 0.46 eV at the conduction-band bottom), with chemical potentials, counted from the elements at 0 K, of −1.24 eV for Si and −1.61 eV for N, in equilibrium with solid BN from the Materials Project, solid LiH from the Materials Project, solid LiBH₄ from the Materials Project and solid LiSi₂N₃ from the Materials Project. By these energies the crystal can't form from H₂ and N₂ at 1000 K and 1 bar (−0.71 eV for H and −1.03 eV for N), so the growth that needs the least of those gases is taken, whether or not it is the best. Where the energy is below zero, the defect would form until it had moved the Fermi level.", "At a charge of −1 the defect can capture a hole from the valence-band top, which frees 4.39 eV. Its luminescence isn't settled, since its levels aren't, so these numbers are only for information. The atoms then move, by 4.8 amu^½ Å in mass-weighted distance, and give 1.59 eV to phonons, so the emission peaks at 2.79 eV. Of that relaxation, 0.43 eV is the correction for the cell's size, mostly for the ions' polarisation beyond it. The motion and its forces are only those within the cell. By the forces that set off that motion, the phonons' mean energy is 94 meV, and so the Huang–Rhys factor is 17. That makes the band 0.91 eV wide at half its height in the cold, and 0.93 eV at 300 K. The two states' parabolas cross 1.2 eV up, which is the classical barrier to capture without light. Any error in HSE06's gap passes into these energies. This capture is at the level (0/−1), 4.39 eV above the valence-band top and 3.00 eV below the conduction-band bottom. That isn't among the levels above, since the state at a charge of 0 misses being stable by 0.09 eV where it comes nearest. In that state, with one unpaired electron and 73% of the atoms' spin on one Si, it has 3 H at 1.44 to 1.48 Å, where N had 3 H at 1.02 Å, and lies 0.3 Å off the site, and 2 H atoms have moved 1.5 Å off their sites.", "At a charge of −1 at least one starting structure didn't settle, or rearranged the whole cell, and is left out."]}, "run_times": {"this_property": ["Our DFT code, r²SCAN single point (40 atoms, 24 k-points): 7 s on 4 vCPUs (Intel Xeon 6975P-C).", "Our DFT code, r²SCAN single point (40 atoms, 112 k-points): 5 s on 16 vCPUs (AMD EPYC).", "Our DFT code, r²SCAN single point with band energies, 3 runs (40 atoms): from 12 s (64 k-points, bands at 4 k-points) to 17 s (24 k-points, bands at 78 k-points) on 4 vCPUs, summing to 42 s.", "Our DFT code, HSE06 single point (40 atoms, 18 k-points): 31 s on 16 vCPUs (AMD EPYC).", "Our DFT code, r²SCAN DFPT Γ-point phonons, permittivity and Born charges with their ground state (40 atoms, 24 k-points, further k-points of its own for the field's response): 2.1 min on 4 vCPUs (Intel Xeon Platinum 8488C).", "pydefect, finite-size charge corrections, 10 runs: 3 to 4 s each on 4 vCPUs (AMD EPYC), summing to 31 s.", "Its runs, timed or not, include those on the perfect crystal, and any on an element, but not those behind its hull of competing phases."]}}